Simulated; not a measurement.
{"formula": "Zr3C2Bi", "space_group": "P6_3/mmc", "property": "relaxed structure and formation energy", "method": {"name": "r²SCAN", "program": "dft", "known_error": "On alloys and other crystals with few anions or none in our tests, it missed measured formation enthalpies by 0.05 eV per atom and volumes by 1.5% on average. Its competing phases and elements may have used any of our builds. Put on one zero, their energies agreed within 0.13 meV per atom in nine of ten, but about one magnetic run in fifty ended in another state."}, "notes": ["A learned potential took the relaxation's first steps, and DFT finished it. No distortion of lower symmetry was looked for, except any that an order of spins or orbitals brings, so the crystal may be unstable against one.", "The values with spin–orbit coupling rest on a further run, with no atom moved. All the others leave it out.", "The hull is built from a list of measured and predicted phases of these elements, in the same method. Most of those were relaxed by a learned potential and then loosely by DFT, which in a few left the potential's cell as it was.", "In our tests the cohesive energies of 22 transition metals missed by 0.4 eV per atom on average, and a compound carries its elements' errors in proportion.", "Without spin–orbit coupling, which lowers free atoms of Tl, Pb, Bi and Po, the cohesive energy is too high.", "The states at the Fermi level are averaged over about 0.1 eV.", "A label such as Zr1 counts that element's sites, in the structure's order.", "The formation energy is relative to ω-Zr (lower in r²SCAN than its usual form), graphite and rhombohedral Bi.", "Our list of phases has no other structure of this formula, so none was compared."], "structure": {"cell": {"a": 3.424, "c": 19.898}, "sites": [["Zr", "2a", 0, 0, 0], ["Zr", "4f", "1/3", "2/3", 0.127], ["C", "4f", "1/3", "2/3", 0.5702], ["Bi", "2b", 0, 0, 0.25]], "relaxed_in": "r²SCAN", "before_relaxation": {"source": "a calculated one from the Open Quantum Materials Database", "space_group": "P6_3/mmc", "cell": {"a": 3.424, "c": 20.069}, "sites": [["Zr", "2a", 0, 0, 0], ["Zr", "4f", "1/3", "2/3", 0.1268], ["C", "4f", "1/3", "2/3", 0.5697], ["Bi", "2b", 0, 0, 0.25]]}}, "values": {"formation_energy_eV_per_atom": -0.857, "energy_above_hull_meV_per_atom": 0, "cohesive_energy_eV_per_atom": 6.62, "band_gap_eV": 0.0, "states_at_fermi_level_per_eV_per_atom": 0.32, "unenhanced_sommerfeld_coefficient_mJ_per_K2_per_mol_of_atoms": 0.75, "density_g_per_cm3": 8.33, "volume_Å3_per_atom": 16.84, "magnetic_order": "none", "formation_energy_with_spin_orbit_eV_per_atom": -0.847, "band_gap_with_spin_orbit_eV": 0.0, "states_at_fermi_level_with_spin_orbit_per_eV_per_atom": 0.33, "dimensions_of_bonding": 3, "is_polar": false, "nearest_neighbours_Å": {"Zr–C": 2.28, "Zr–Bi": 3.15}, "neighbours": {"Zr1": "6 C at 2.42 Å and 12 Zr (6 at 3.21 and 6 at 3.42 Å) [ZrC₆ octahedron]", "Zr2": "3 C at 2.28 Å, 3 Bi at 3.15 Å and 9 Zr (3 at 3.21 and 6 at 3.42 Å)", "C": "6 Zr (3 at 2.28 and 3 at 2.42 Å) [CZr₆ octahedron, angles 86 to 97°]", "Bi": "6 Zr at 3.15 Å and 6 Bi at 3.42 Å [anticuboctahedron]"}, "lowest_mixture_of_other_formulas": [{"formula": "Zr2CBi", "space_group": "P6_3/mmc", "share_of_atoms": 0.4, "formation_energy_eV_per_atom": -0.76, "structure_is_from": "Alexandria"}, {"formula": "Zr6C5", "space_group": "C2/m", "share_of_atoms": 0.367, "formation_energy_eV_per_atom": -0.975, "structure_is_from": "Alexandria"}, {"formula": "Zr3C2Bi2", "space_group": "R-3m", "share_of_atoms": 0.233, "formation_energy_eV_per_atom": -0.788, "structure_is_from": "our own calculations"}], "energy_above_that_mixture_meV_per_atom": -11}, "notes_on_the_results": {"notes": ["Through its 6 C, Zr1 shares edges with 12 Zr, and corners with 6 Zr (Zr–C–Zr 175°). Through its 3 C, Zr2 shares edges with 3 Zr, and corners with 9 Zr (Zr–C–Zr 97 to 175°). That count leaves out Bi.", "The relaxed crystal is itself among the listed phases, one from OQMD.", "No lower state came from starting with parallel spins."]}, "run_times": {"relaxation_and_ground_state": ["The learned potential PET-MAD, first guess at the structure, which DFT may not use (12 atoms): 12 s on 4 vCPUs (Intel Xeon).", "r²SCAN single point, 5 runs (12 atoms): from 9 s (200 k-points, light settings) to 17 s (200 k-points, spin-polarised, light settings) on 4 vCPUs, summing to 62 s.", "r²SCAN relaxation, 2 runs (12 atoms): 24 s (242 k-points, 4 steps) and 26 s (675 k-points, 5 steps) on 4 vCPUs (Intel Xeon).", "r²SCAN single point with band energies (12 atoms, 288 k-points, bands at 135 k-points): 23 s on 4 vCPUs (Intel Xeon 6975P-C).", "r²SCAN single point with density of states (12 atoms, 162 k-points, 1,296-point k-mesh for the density of states): 19 s on 4 vCPUs (Intel Xeon Platinum 8488C).", "r²SCAN+SOC single point with density of states (12 atoms, 162 k-points, 1,296-point k-mesh for the density of states): 49 s on 4 vCPUs (AMD EPYC 9R45).", "Together these used 14 vCPU-minutes."]}}